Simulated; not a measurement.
{"step": "Ni(dmap)2* → Ni(dmap)* + dmap*", "abbreviations": {"dmap": "1-dimethylamino-2-propoxide, C5H12NO"}, "face": "NiSi(010)", "about": "Part of a network of reactions for the thermal atomic layer deposition of NiSi on itself. The slab was cut from the crystal at rev-vdW-DF2's lattice (a = 5.156, b = 3.364, c = 5.600 Å), and is 6.7 Å thick, with its lowest 40% of atoms held and Ni and Si outermost. In rev-vdW-DF2 its surface energy is 16% above that of the lowest face that was tried, (111), at chemical potentials midway between those of the film's equilibria with its two neighbouring solids. In rev-vdW-DF2's tests of this slab with Cl, CO and an adatom, a finer k-mesh than the energies' moved an energy of adsorption by up to 0.01 eV (0.9%), a wider cell (where the site was the same) by 0.05 eV (3.9%), and more held layers by 0.03 eV (2.3%), where the percentages are of those energies' mean size. Large adsorbates in the wide cell also shift the top atoms sideways, by up to 0.5 Å, which those tests don't cover. ", "method": "Plane-wave PAW DFT in our DFT code. rev-vdW-DF2 made the structures and vibrations, from starts that learned potentials proposed, and r²SCAN+rVV10, optB88-vdW and RPBE are single points on those structures. optB88-vdW is close kin to rev-vdW-DF2, so their agreement shows little, and RPBE has no dispersion, so it binds large fragments too weakly. A star marks what is adsorbed. Each fragment is alone in its cell on a clean face, where a film that grows is crowded and rough. Energies are electronic, with no zero-point energy unless they say so. The slab is Ni60Si60, with its lowest 48 atoms held, in a cell of 1.73 nm² by 25 Å, with a dipole correction. Its k-mesh is 2×2 shifted for structures and 3×3 shifted for energies, which are extrapolated from a Gaussian smearing of 0.2 eV. Each energy had a search for lower electronic states. rev-vdW-DF2's also tested for a magnet, and the other methods have spin only where it found one. Wavenumbers are with the slab held still, so by the reduced mass the stretch of a bond to one of its atoms is too low, by up to about half where that atom is much the lighter. Reactants and products are each at their lowest found, and apart, from runs that aren't among those timed here. For a metal complex that any cycle doses, a whole silane, H2, O2, O3 and N2O, that is only among the forms in which it lands from the gas. Free molecules and solids were relaxed in rev-vdW-DF2 too, in cells and meshes of their own, and each method has one cutoff for them and the slab. Atoms count as bonded within 1.22 times the sum of their covalent radii plus 0.1 Å, and hollows of different stacking aren't told apart.", "search": "The learned potential PET-MAD began 32 scans, and refined the lowest, which it also tried at 24 other places. Another learned potential climbed from 32 copies of the lowest tops. DFT tried 3 of the lowest paths, and a lower one may exist. Moves between sites and conformers are taken to be faster than the step. One calculator jumped between all these structures, which is the likely cause of any warning on its trajectory's energy.", "known_errors": ["Against 15 barriers of small molecules on Ru, Rh, Ir and NiAl, derived from measurements (three are those of functionals that match molecular beams, one of them RPBE), the mean absolute error was 0.41 eV (46% of the mean size) in rev-vdW-DF2, 0.50 (55%) in r²SCAN+rVV10, 0.35 (39%) in optB88-vdW and 0.16 (18%) in RPBE. On average rev-vdW-DF2 put the 7 from the gas 0.56 eV (77%) too low, the 5 splittings on the surface 0.29 eV (31%) too low and the 3 recombinations 0.28 eV (22%) too high. In rev-vdW-DF2, 29 differences between them of over 0.2 eV (0.87 on average) were 58% off, and 86% had the right sign. So rev-vdW-DF2 missed our pass mark (0.2 eV and 25%, with differences under 50% off and 85% right in sign). RPBE met it. Trends between faces are barely tested. No measured case had a halogen, a precursor or a large ligand, or was on Mo or a silicide.", "In all 26 whole reactions that were checked against tabulated enthalpies (of metal halides, carbonyls and RuO₄), all four methods put the way from the gaseous precursor to the film too far uphill, by a mean 1.6 to 1.9 eV a molecule (47% to 57% of the mean size). Their spread doesn't show this error, and how it's shared among the steps is unknown.", "A random 162 steps were searched again on PET-MAD alone, about three times as hard and from another seed. In rev-vdW-DF2 its top was over 0.1 eV lower (about 14% of a typical barrier) in 24, and that much higher in 11. Only 10 of the lower ones were converged saddles that lead to the products, and those were at most 0.5 eV lower.", "As a test of the program alone, VASP made r²SCAN+rVV10 single points on the same structures for 1099 steps of smaller fragments without spin. Its barriers differed from our DFT code's by a mean 0.004 eV (0.6% of their mean size), and by at most 0.03."], "outcome": "The top is a saddle that was converged on DFT's forces, with a negative curvature along its mode. DFT relaxations from its two sides gave the structures before and after it. Those could stop at 0.05 eV/Å, so either may be a shelf and no true minimum.", "top_above_the_reactants_eV": {"rev-vdW-DF2": 0.04, "r²SCAN+rVV10": -0.08, "optB88-vdW": 0.05, "RPBE": -0.07, "range": "0.13 eV, of values near zero (0.13 eV without RPBE)"}, "top_above_the_free_molecule_eV": {"rev-vdW-DF2": -3.63, "r²SCAN+rVV10": -4.08, "optB88-vdW": -3.76, "RPBE": -1.65, "range": "2.43 eV, 74% of their mean size (0.45 eV without RPBE)", "signs": "agree"}, "reaction_energy_eV": {"rev-vdW-DF2": -2.15, "r²SCAN+rVV10": -2.44, "optB88-vdW": -2.0, "RPBE": -1.91, "range": "0.53 eV, 25% of their mean size (0.44 eV without RPBE)", "signs": "agree"}, "rates": {"about": "By transition-state theory, at kT/h over the highest in free energy of the top and the two sides, with no tunnelling, diffusion or count of equivalent paths. Where two fragments meet, a constant is per site, and is to be multiplied by both coverages. The adsorbate's atoms vibrate harmonically on a rigid slab, with imaginary modes and those under 50 cm⁻¹ raised to that, which understates the entropy of what is loosely bound.", "°C": [200, 300, 400], "forward": {"rev-vdW-DF2_zero_point_change_to_the_top_eV": -0.01, "rev-vdW-DF2_prefactor_over_the_top_at_300_°C_per_s": "2.9e+12", "log10_rate_constant_per_s": {"rev-vdW-DF2": [12.2, 12.2, 12.3], "r²SCAN+rVV10": [13.0, 13.1, 13.1], "optB88-vdW": [12.0, 12.1, 12.1], "RPBE": [13.0, 13.1, 13.1], "range": [1.0, 1.0, 1.0], "range_without_RPBE": [1.0, 1.0, 1.0]}}, "backward": {"rev-vdW-DF2_zero_point_change_to_the_top_eV": -0.08, "rev-vdW-DF2_prefactor_over_the_top_at_300_°C_per_s": "2.2e+13", "log10_rate_constant_per_s": {"rev-vdW-DF2": [-9.2, -5.2, -2.4], "r²SCAN+rVV10": [-11.5, -6.9, -3.7], "optB88-vdW": [-7.8, -4.1, -1.5], "RPBE": [-5.8, -2.2, 0.2], "range": [5.7, 4.7, 3.9], "range_without_RPBE": [3.7, 2.8, 2.2]}}, "from_the_gas": {"about": "Of an ideal gas that is trapped at every collision, and then either leaves or takes this step, on 15 sites a nm².", "collisions_per_site_and_s_at_10_Pa": [5000.0, 4500.0, 4200.0], "log10_chance_per_collision": {"rev-vdW-DF2": [0.0, 0.0, 0.0], "r²SCAN+rVV10": [0.0, 0.0, 0.0], "optB88-vdW": [0.0, 0.0, 0.0], "RPBE": [0.0, 0.0, 0.0], "range": [0.0, 0.0, 0.0], "range_without_RPBE": [0.0, 0.0, 0.0]}}}, "in_rev-vdW-DF2": {"apart": {"Ni(dmap)2*": "Ni to 1 Ni and 2 Si; O to 1 Si (×2)", "Ni(dmap)*": "Ni to 4 Ni and 3 Si; O to 1 Si", "dmap*": "O to 1 Si; N to 1 Si"}, "along_the_path": {"before": {"eV_against_the_top_on_the_structures_mesh": -0.03, "parting_Ni1–O8_Å": 1.98, "bonded": "Ni to 1 Ni and 2 Si; O to 1 Si (×2)"}, "top": {"eV_against_the_top_on_the_structures_mesh": 0.0, "parting_Ni1–O8_Å": 2.22, "bonded": "Ni to 1 Ni and 2 Si; O to 1 Si (×2)"}, "after": {"eV_against_the_top_on_the_structures_mesh": -1.15, "parting_Ni1–O8_Å": 3.75, "bonded": "Ni to 4 Ni and 3 Si; O to 1 Si; O to 2 Si"}}, "at_the_top": {"bonds_to_the_slab_Å": {"Ni1–Si(s)": [2.26, 2.62], "Ni1–Ni(s)": [2.53], "O8–Si(s)": [1.73], "O27–Si(s)": [1.74]}, "own_bonds_Å": {"C2–C6": 1.52, "C6–O8": 1.45, "C6–C9": 1.53, "C9–N12": 1.46, "N12–C13": 1.46, "N12–C17": 1.46, "C21–C25": 1.52, "Ni1–O27": 2.11, "C25–O27": 1.45, "C25–C28": 1.52, "Ni1–N31": 2.26, "C28–N31": 1.48, "N31–C32": 1.47, "N31–C36": 1.47}, "bader_charge_e": -1.18, "bader_charges_e": {"Ni1": 0.36, "C2": 0.0, "C6": 0.46, "O8": -1.3, "C9": 0.35, "N12": -0.96, "C13": 0.33, "C17": 0.31, "C21": 0.02, "C25": 0.45, "O27": -1.29, "C28": 0.29, "N31": -0.94, "C32": 0.29, "C36": 0.32}, "work_function_eV": {"clean": 5.02, "with_it": 3.7}, "d_band_centre_of_the_bonded_atoms_when_clean_eV": -1.77, "moment_of_the_cell_μB": 0.33, "largest_move_of_a_slab_atom_Å": 0.3, "wavenumbers_cm-1": "59i 56 57 63 72 77 101 108 122 133 138 157 170 177 183 191 197 206 219 237 243 248 262 271 304 312 324 341 357 409 415 445 456 462 464 501 517 590 598 814 829 844 850 891 909 911 924 1002 1012 1020 1028 1030 1038 1069 1072 1080 1084 1110 1113 1140 1149 1182 1183 1230 1249 1257 1266 1279 1295 1306 1319 1348 1357 1363 1366 1381 1389 1407 1413 1416 1417 1423 1425 1426 1427 1429 1432 1437 1441 1444 1448 1451 1460 2746 2791 2821 2831 2857 2861 2881 2897 2917 2926 2935 2949 2958 2962 2975 2978 3001 3004 3005 3006 3009 3011 3029 3110", "structure_Å": "Ni1 0.00 0.00 1.34; C2 3.33 2.88 2.72; H3 2.62 3.42 3.37; H4 4.33 2.91 3.18; H5 3.39 3.43 1.77; C6 2.87 1.45 2.51; H7 3.60 0.90 1.87; O8 1.60 1.46 1.82; C9 2.80 0.76 3.88; H10 3.84 0.78 4.28; H11 2.20 1.39 4.56; N12 2.26 -0.59 3.92; C13 2.00 -0.98 5.31; H14 2.93 -0.99 5.92; H15 1.57 -2.00 5.33; H16 1.28 -0.29 5.77; C17 3.17 -1.56 3.30; H18 3.35 -1.30 2.25; H19 2.71 -2.56 3.32; H20 4.15 -1.60 3.83; C21 -1.54 -3.23 3.37; H22 -1.93 -3.35 4.39; H23 -0.45 -3.39 3.38; H24 -1.99 -4.01 2.73; C25 -1.86 -1.85 2.84; H26 -2.95 -1.72 2.74; O27 -1.26 -1.68 1.52; C28 -1.26 -0.76 3.71; H29 -0.19 -0.98 3.87; H30 -1.77 -0.74 4.69; N31 -1.33 0.57 3.07; C32 -2.74 0.97 2.91; H33 -2.79 2.02 2.59; H34 -3.28 0.86 3.87; H35 -3.25 0.35 2.15; C36 -0.68 1.58 3.91; H37 -1.23 1.71 4.87; H38 0.34 1.26 4.12; H39 -0.65 2.54 3.38; Si(s) 1.24 2.02 0.22; Si(s) 1.23 -1.38 0.04; Ni(s) -1.00 1.83 -0.10; Si(s) -2.17 -1.67 0.04"}}, "notes": ["Whatever has over nine atoms other than H is in a wider cell than the rest. Each energy is taken against its own cell's clean slab.", "In r²SCAN+rVV10, RPBE the top lies below the reactants or the products, so the barrier is only the rise to the higher of those."], "run_times": ["a search for a fragment's poses with the learned potential PET-MAD (159 atoms): 2,735 s on 16 vCPUs (Intel Xeon).", "a search for a step's saddles with the learned potential PET-MAD (159 atoms): 2,747 s on 16 vCPUs (AMD EPYC).", "rev-vdW-DF2 search for a saddle and its ends in our DFT code, with the learned potential PET-MAD choosing the steps, 2 runs (159 atoms): 695 to 3,587 s each on 16 vCPUs (AMD EPYC).", "rev-vdW-DF2 relaxation of a slab in our DFT code (120 atoms): 128 s on 16 vCPUs (Intel Xeon).", "rev-vdW-DF2 single point on a slab in our DFT code, with a search for lower electronic states, 2 runs (120 atoms): 95 to 746 s each on 16 vCPUs (Intel Xeon).", "r²SCAN+rVV10 single point on a slab in our DFT code, with a search for lower electronic states (120 atoms): 472 s on 16 vCPUs (Intel Xeon).", "optB88-vdW single point on a slab in our DFT code, with a search for lower electronic states (120 atoms): 124 s on 16 vCPUs (AMD EPYC).", "RPBE single point on a slab in our DFT code, with a search for lower electronic states (120 atoms): 119 s on 16 vCPUs (Intel Xeon).", "searches for saddles and their ends with a learned potential, and not DFT (159 atoms): 28 s on one shared H100.", "rev-vdW-DF2 single point on a slab in our DFT code, with a search for lower electronic states (159 atoms): 548 s on 32 vCPUs (Intel Xeon).", "r²SCAN+rVV10 single point on a slab in our DFT code, with a search for lower electronic states (159 atoms): 651 s on 32 vCPUs (Intel Xeon).", "optB88-vdW single point on a slab in our DFT code, with a search for lower electronic states (159 atoms): 1,426 s on 32 vCPUs (Intel Xeon).", "RPBE single point on a slab in our DFT code, with a search for lower electronic states (159 atoms): 240 s on 32 vCPUs (Intel Xeon).", "rev-vdW-DF2 force constants of an adsorbate by finite differences in our DFT code, 7 runs (159 atoms): 1,786 to 5,511 s each on 16 vCPUs (AMD EPYC, Intel Xeon)."]}